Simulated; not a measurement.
{"reaction": "In(NEt2)3 + H2S → In(NEt2)2(SH) + HNEt2", "what": "Exchange of NEt2 in tris(diethylamido)indium with H2S, in the gas", "ligands": {"NEt2": "diethylamido", "SH": "sulfanyl"}, "about": "Each species is calculated as one uncharged molecule in vacuum, in its lowest form found, whatever its form in a real solid, liquid or vapour. Molecules are chosen to fill series, and some have never been made.", "series": ["Exchange of NEt2 in M(NEt2)3 with H2S, in the gas", "Exchange of X in InX3 with H2S, in the gas", "Exchange of NEt2 in In(NEt2)3 with a co-reactant, in the gas"], "method": {"program": "The DFT code, in Gaussian basis sets, with all electrons and scalar relativity (X2C).", "structures": "Shapes, conformers and spins were searched with the learned potential OrbMol-v2. The lowest few of each spin were then relaxed in PBE0-D3(BJ), which also gave the harmonic vibrations. That used x2c-TZVPPall on C and H, and the energies' basis on other atoms.", "energies": "Single points on those structures, each with a search for lower electronic states, in x2c-TZVPPall (quadruple zeta from K on) with added diffuse functions, and with no counterpoise correction. Open shells are unrestricted, and so is a singlet where that lowers it. Each species has the spin that is lowest in ωB97M-V, which is the main method. ωB97M(2) is a double hybrid.", "CCSD(T)": "On restricted Hartree–Fock orbitals, in x2c-TZVPPall, plus MP2's change on going to x2c-QZVPPall with added diffuse functions. Hf to Hg instead have cc-pwCVTZ-PP and cc-pwCVQZ-PP, with core potentials. The valence is correlated, with any shells just under it, and the rest is frozen. It isn't extrapolated to a complete basis.", "thermal_terms": "An ideal gas at 1 bar, of rigid rotors with PBE0-D3(BJ)'s unscaled harmonic vibrations. The entropy of modes under about 100 cm⁻¹ is damped by Grimme's formula. Only one conformer counts, so entropies and free energies of floppy molecules are rough. All the methods share these terms, and the spin–orbit shift.", "charges_and_bond_orders": "Intrinsic charges and spin populations come from the DFT code's own form of intrinsic atomic orbitals, and bond orders are Wiberg–Mayer indices in similar orbitals.", "spin_orbit_coupling": "Its shift is that of self-consistent two-component PBE0, in a triple-zeta basis with spin–orbit core potentials on heavy atoms. A light degenerate radical has its first-order lowering instead, and a free F, Cl or Br atom has its hydride's shift plus that lowering (an atom's from the DFT code's built-in PBE atom)."}, "check_against_measurements": "This reaction counts as unchecked, as the check had too few cases like it. On 30 measured exchange enthalpies (nearly all the mean, per ligand, of replacing all of a centre's halides, methyls or hydrides with HF or water), ωB97M-V is off by a mean of 5 kJ/mol (11%), and passes the marks that were set beforehand.", "check_of_the_search": "Of 139 random reactions that were searched again, with 2.5 times the effort and other random starts, 0 of 263 species and 2 of 32 saddles came out over 4 kJ/mol lower. The largest fall in a barrier was 41 kJ/mol (13%). The reaction enthalpies moved by a mean of 0.1 kJ/mol (0.04%). That leaves out 1 whose repeat hadn't ended.", "products_less_reactants": {"enthalpy_at_298_K_kJ_per_mol": {"ωB97M-V": -83.1, "PBE0-D3(BJ)": -89.9, "r²SCAN-D4": -86.7, "ωB97M(2)": -84.3, "CCSD(T)": -81.2}, "agreement": "The 5 values agree on its sign. They span 9 kJ/mol, or 10% of ωB97M-V's.", "its_parts_kJ_per_mol": {"ωB97M-V electronic energy": -94.8, "spin–orbit shift": 0.0, "PBE0-D3(BJ) zero-point energy": 14.9, "heating to 298 K": -3.2}, "PBE0-D3(BJ)_entropy_at_298_K_J_per_mol_K": 36, "ωB97M-V_Gibbs_energy_at_1_bar_kJ_per_mol": {"298 K": -94, "500 K": -103, "700 K": -112}, "D3(BJ)_dispersion's_part_of_PBE0's_value_kJ_per_mol": 17.0}, "barrier": {"path": "One step, in the reactant's spin, in which one molecule of the co-reactant binds to the centre, and passes a hydrogen to the leaving ligand's donor atom. No other mechanism was searched, and one may be faster. Any complex of the two reactants isn't calculated here. Where a Lewis acid meets a base such as NH3 or H2O, the barrier from their complex can be higher by 100 kJ/mol or more.", "search": "It's the lowest found in 48 tries with the learned potential OrbMol-v2, refined in ωB97M-V. Only the potential's own saddle, which lies close by, was followed downhill to both sides.", "check_against_measurements": "This kind of step is unchecked, as the check had no such case. A check on 9 measured activation energies (of β-hydride elimination from alkyls of B, Al and Ga, and of the decay of SiH4, Si2H6 and GeH4) missed its marks, as only 5 gave a saddle in PBE0. With ωB97M-V added for such saddles, 9 of the same cases give one, and ωB97M-V is off by a mean of 10 kJ/mol (6.3%), and most on Si2H6, whose saddle lies under its products. Its changes between like molecules are 83% off, and too few are clear for a verdict.", "notes": ["PBE0-D3(BJ) gave no saddle here that could be followed down to both sides, so for this barrier the structures and vibrations of the saddle and the reactants are ωB97M-V's.", "The saddle lies below the separate reactants, which first bind to each other."], "from_the_separate_reactants_to_the_saddle_without_tunnelling": {"enthalpy_at_298_K_kJ_per_mol": {"ωB97M-V": -28.5, "PBE0-D3(BJ)": -38.2, "r²SCAN-D4": -41.0, "ωB97M(2)": -27.2}, "agreement": "The 4 values agree on its sign. They span 14 kJ/mol, or 49% of ωB97M-V's.", "its_parts_kJ_per_mol": {"ωB97M-V electronic energy": -28.7, "spin–orbit shift": 0.1, "ωB97M-V zero-point energy": 5.9, "heating to 298 K": -5.8}, "ωB97M-V_entropy_at_298_K_J_per_mol_K": -184, "ωB97M-V_Gibbs_energy_at_1_bar_kJ_per_mol": {"298 K": 26, "500 K": 63, "700 K": 98}, "D3(BJ)_dispersion's_part_of_PBE0's_value_kJ_per_mol": -24.7}, "saddle_in_ωB97M-V_with_PBE0's_charges_and_orders": {"imaginary_wavenumber_cm⁻¹": 225, "breaking": [{"bond": "S–H", "length_Å": 1.432, "order": 0.74}, {"bond": "In–N", "length_Å": 2.122, "order": 0.68}], "forming": [{"bond": "N–H", "length_Å": 1.733, "order": 0.19}, {"bond": "In–S", "length_Å": 2.864, "order": 0.33}], "moving_hydrogen's_intrinsic_charge_e": 0.17, "centre's_intrinsic_charge_e": 0.93, "atoms_Å": "In 0.000 0.000 0.000; C -1.825 -3.003 0.540; C -0.566 -2.652 1.328; N 0.482 -1.991 0.552; C 1.122 -2.894 -0.399; C 2.392 -2.295 -0.985; H -2.294 -2.095 0.153; H -2.555 -3.504 1.177; H -1.605 -3.664 -0.299; H -0.150 -3.565 1.772; H -0.848 -2.000 2.157; H 0.451 -3.188 -1.215; H 1.377 -3.822 0.129; H 2.806 -2.951 -1.751; H 3.154 -2.158 -0.217; H 2.202 -1.324 -1.452; C -0.488 -1.184 -3.003; C -0.296 0.319 -3.036; N 0.349 0.848 -1.848; C 0.410 2.298 -1.922; C 1.107 2.929 -0.731; H -0.982 -1.529 -3.911; H -1.119 -1.490 -2.160; H 0.467 -1.699 -2.920; H 0.311 0.579 -3.914; H -1.275 0.799 -3.204; H -0.597 2.740 -2.027; H 0.950 2.576 -2.837; H 0.554 2.750 0.197; H 1.179 4.009 -0.856; H 2.113 2.527 -0.611; C -0.502 2.169 3.203; C -1.127 0.853 2.735; N -1.387 0.767 1.312; C -2.358 1.739 0.846; C -2.993 1.317 -0.470; H -1.171 3.009 3.015; H 0.432 2.367 2.675; H -0.295 2.144 4.275; H -2.067 0.702 3.286; H -0.476 0.024 3.028; H -3.148 1.828 1.605; H -1.940 2.751 0.728; H -3.737 2.043 -0.799; H -2.244 1.240 -1.262; H -3.480 0.346 -0.362; S 2.401 0.128 1.555; H 1.715 -1.119 1.401; H 1.769 0.434 2.696"}}, "rates": {"method": "Transition-state theory for this one path, with no tunnelling or recrossing, for a free precursor molecule in 100 Pa of the co-reactant. It's capped where the step or its reverse would outrun the collisions of hard spheres 5 Å across. Where the two bind by over about 90 kJ/mol, most of the precursor can be held as their complex, and reacts more slowly than this. It's the forward rate alone, in the high-pressure limit, so a small molecule at a reactor's pressure can be far slower, and a surface far faster. The rates aren't checked against measurements, and an error of 10 kJ/mol changes one 8-fold at 300 °C. The methods share their entropies, whose error can be tenfold too, and isn't in the spread.", "200 °C": {"log10_of_the_rate_per_s": {"ωB97M-V": 3.6, "PBE0-D3(BJ)": 4.7, "r²SCAN-D4": 5.0, "ωB97M(2)": 3.5}, "spread_across_methods_in_powers_of_ten": 1.5, "in_ωB97M-V": {"set_by": "the saddle", "ΔH_kJ_per_mol": -28, "log10_of_the_prefactor_of_exp(−ΔH/RT)_per_s": 0.5}}, "300 °C": {"log10_of_the_rate_per_s": {"ωB97M-V": 3.2, "PBE0-D3(BJ)": 4.1, "r²SCAN-D4": 4.3, "ωB97M(2)": 3.1}, "spread_across_methods_in_powers_of_ten": 1.3, "in_ωB97M-V": {"set_by": "the saddle", "ΔH_kJ_per_mol": -28, "log10_of_the_prefactor_of_exp(−ΔH/RT)_per_s": 0.7}}, "400 °C": {"log10_of_the_rate_per_s": {"ωB97M-V": 2.9, "PBE0-D3(BJ)": 3.7, "r²SCAN-D4": 3.9, "ωB97M(2)": 2.8}, "spread_across_methods_in_powers_of_ten": 1.1, "in_ωB97M-V": {"set_by": "the saddle", "ΔH_kJ_per_mol": -27, "log10_of_the_prefactor_of_exp(−ΔH/RT)_per_s": 0.8}}}, "species": [{"species": "In(NEt2)3", "name": "tris(diethylamido)indium", "formula": "C12H30InN3", "spin": "singlet", "starts_relaxed": {"by the learned potential": 48, "by DFT, until clearly higher": 2}, "in_PBE0-D3(BJ)": {"bonds_to_the_centre": [{"ligand": "NEt2", "count": 2, "distances_Å": {"In–N": 2.035}, "bond_order": 0.89, "relaxed_force_constant_N_per_m": 243, "ligand's_intrinsic_charge_e": -0.32}, {"ligand": "NEt2", "count": 1, "distances_Å": {"In–N": 2.055}, "bond_order": 0.81, "relaxed_force_constant_N_per_m": 213, "ligand's_intrinsic_charge_e": -0.33}], "angles_degrees": {"N–In–N": [111, 124, 125]}, "centre's_charge_e": {"intrinsic": 0.97, "Bader": 1.59}, "dipole_moment_D": 0.62, "highest_filled_level_eV": -5.47, "orbital_gap_eV": 5.03, "zero_point_energy_kJ_per_mol": 1087.4, "entropy_at_298_K_J_per_mol_K": 673, "strongest_harmonic_infrared_bands_[cm⁻¹,km/mol]": [[1204, 168], [2914, 206], [2967, 282], [2979, 161], [3105, 215]], "atoms_Å": "In 0.000 0.000 0.000; C -1.259 -3.523 0.559; C -0.354 -2.634 1.404; N 0.591 -1.831 0.662; C 1.633 -2.590 0.013; C 2.810 -1.724 -0.386; H -1.871 -2.919 -0.116; H -1.932 -4.107 1.192; H -0.681 -4.223 -0.047; H 0.199 -3.266 2.115; H -0.983 -1.972 2.007; H 1.278 -3.142 -0.873; H 1.980 -3.361 0.719; H 3.590 -2.321 -0.863; H 3.238 -1.235 0.492; H 2.510 -0.947 -1.096; C -0.184 -1.195 -2.982; C 0.053 0.298 -3.031; N 0.560 0.835 -1.792; C 0.777 2.259 -1.868; C 1.475 2.807 -0.642; H -0.516 -1.567 -3.952; H -0.962 -1.458 -2.256; H 0.726 -1.730 -2.706; H 0.777 0.514 -3.832; H -0.883 0.800 -3.338; H -0.161 2.820 -2.034; H 1.399 2.465 -2.752; H 0.865 2.677 0.258; H 1.668 3.875 -0.746; H 2.431 2.301 -0.485; C 0.230 1.895 3.321; C -0.753 0.846 2.813; N -1.110 0.962 1.419; C -1.900 2.125 1.097; C -2.635 1.970 -0.220; H -0.162 2.906 3.194; H 1.177 1.830 2.779; H 0.438 1.750 4.384; H -1.668 0.895 3.423; H -0.322 -0.145 2.985; H -2.638 2.273 1.899; H -1.310 3.057 1.063; H -3.234 2.854 -0.443; H -1.935 1.836 -1.051; H -3.297 1.102 -0.188"}}, {"species": "H2S", "name": "hydrogen sulfide", "formula": "H2S", "smiles": "S", "spin": "singlet"}, {"species": "In(NEt2)2(SH)", "name": "bis(diethylamido)(sulfanyl)indium", "formula": "C8H21InN2S", "spin": "singlet", "starts_relaxed": {"by the learned potential": 48, "by DFT, until clearly higher": 2}, "in_PBE0-D3(BJ)": {"bonds_to_the_centre": [{"ligand": "NEt2", "count": 2, "distances_Å": {"In–N": 2.028}, "bond_order": 0.87, "relaxed_force_constant_N_per_m": 250, "ligand's_intrinsic_charge_e": -0.31}, {"ligand": "SH", "count": 1, "distances_Å": {"In–S": 2.398}, "bond_order": 0.98, "relaxed_force_constant_N_per_m": 173, "ligand's_intrinsic_charge_e": -0.28}], "angles_degrees": {"N–In–N": [133], "N–In–S": [112, 115]}, "centre's_charge_e": {"intrinsic": 0.89, "Bader": 1.49}, "dipole_moment_D": 2.52, "highest_filled_level_eV": -5.96, "orbital_gap_eV": 5.17, "zero_point_energy_kJ_per_mol": 749.6, "entropy_at_298_K_J_per_mol_K": 582, "strongest_harmonic_infrared_bands_[cm⁻¹,km/mol]": [[1233, 144], [2942, 164], [2977, 176], [3110, 145], [3126, 100]], "atoms_Å": "In 0.000 0.000 0.000; C -2.896 0.014 -2.513; C -2.829 -0.236 -1.012; N -1.911 0.613 -0.287; C -2.299 2.001 -0.218; C -1.573 2.743 0.885; H -3.209 1.036 -2.733; H -3.610 -0.663 -2.988; H -1.918 -0.145 -2.975; H -3.836 -0.112 -0.585; H -2.553 -1.281 -0.840; H -2.154 2.541 -1.168; H -3.380 2.039 -0.019; H -1.895 3.785 0.935; H -0.491 2.751 0.720; H -1.765 2.275 1.853; C 1.107 2.536 -1.819; C 1.926 2.313 -0.565; N 1.773 0.976 -0.044; C 2.825 0.549 0.852; C 2.849 1.254 2.201; H 1.247 3.548 -2.203; H 1.395 1.827 -2.597; H 0.036 2.412 -1.627; H 1.679 3.096 0.170; H 2.989 2.461 -0.806; H 2.731 -0.529 1.017; H 3.794 0.698 0.353; H 1.915 1.082 2.742; H 2.977 2.332 2.086; H 3.671 0.886 2.819; S 0.266 -2.328 0.510; H -1.052 -2.515 0.686"}}, {"species": "HNEt2", "name": "diethylamine", "formula": "C4H11N", "smiles": "CCNCC", "spin": "singlet"}], "run_times": ["search over shapes, conformers and spins, with the learned potential OrbMol-v2, 4 runs (3 to 46 atoms): 17 to 957 s each on 4 vCPUs (AMD EPYC).", "PBE0-D3(BJ) relaxations and vibrations, in the DFT code, 2 runs (33 to 46 atoms): 504 to 839 s each on 16 vCPUs (AMD EPYC, Intel Xeon).", "single points in four functionals, with PBE0's charges and bond orders, in the DFT code, 3 runs (33 to 46 atoms): 195 to 462 s each on 16 vCPUs (AMD EPYC).", "PBE0-D3(BJ) relaxations and vibrations, in the DFT code, 2 runs (3 to 16 atoms): 8 to 40 s each on 4 vCPUs (AMD EPYC).", "single points in four functionals, with PBE0's charges and bond orders, in the DFT code, 3 runs (3 to 16 atoms): 10 to 66 s each on 4 vCPUs (AMD EPYC).", "PBE0 single points without and with spin–orbit coupling, in the DFT code, 4 runs (33 to 49 atoms): 46 to 61 s each on 16 vCPUs (AMD EPYC, Intel Xeon).", "CCSD(T) in a triple-zeta basis, and MP2 in a quadruple-zeta one, in the DFT code, 2 runs (33 to 46 atoms): 80 to 217 s each on one H200.", "PBE0 single points without and with spin–orbit coupling, in the DFT code, 3 runs (3 to 16 atoms): 3 to 6 s each on 4 vCPUs (AMD EPYC).", "CCSD(T) in a triple-zeta basis, and MP2 in a quadruple-zeta one, in the DFT code (3 atoms): 7 s on 4 vCPUs (AMD EPYC).", "CCSD(T) in a triple-zeta basis, and MP2 in a quadruple-zeta one, in the DFT code (16 atoms): 30 s on 16 vCPUs (AMD EPYC).", "search for the saddle point, with the learned potential OrbMol-v2 (49 atoms): 2,448 s on 4 vCPUs (AMD EPYC).", "PBE0-D3(BJ) saddle search and vibrations, in the DFT code (49 atoms): 2,180 s on 32 vCPUs (AMD EPYC).", "ωB97M-V saddle search, relaxations and vibrations, in the DFT code (49 atoms): 90 s on one H200.", "single points in four functionals, with PBE0's charges and bond orders, in the DFT code (49 atoms): 351 s on 32 vCPUs (AMD EPYC)."]}